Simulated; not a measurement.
{"formula": "Cr2TiTe4", "space_group": "C2/m", "property": "phonon spectrum", "method": {"name": "harmonic phonons by finite displacements in r²SCAN+rVV10", "program": "The DFT code for the forces and phonopy 4.13 for the interpolation, with our own scripts for the force constants and sums", "known_error": "In our tests on crystals that r²SCAN makes magnetic metals, the highest optical frequency at Γ, without any longitudinal shift, was typically 4% from the measured one and at worst 19% (12 crystals), but it gave a stable ferromagnet (hcp Co) a large imaginary mode in two programs."}, "notes": ["The force constants are from frozen waves at 14 distinct wavevectors, on a superlattice that is at least 15 Å across.", "The electrons are smeared by 0.15 eV, which weakens any anomaly that comes from the Fermi surface.", "The sums over the modes are given whether or not the crystal survives to each temperature, and leave out anharmonicity, thermal expansion, the electrons' part and the spins' part.", "The k-points can move a metal's low modes far: in our tests a denser mesh raised one by half in one metal, and made a large imaginary one real in another.", "An instability that the Fermi surface causes between the calculated wavevectors could be missed, as could a weak one to a uniform strain.", "The Debye temperature is that of a Debye spectrum with the same mean frequency, and can lie far from the usual one, which rests on the sound waves.", "The dispersion's lines are in the reciprocal axes of the conventional cell, and run from Γ up to the wave that doubles the primitive cell. A point with * is interpolated, which is least sure for the lowest branches, and can make a real mode imaginary.", "Wavevectors q are in the reciprocal axes of the conventional cell.", "The values leave out spin–orbit coupling.", "The remaining notes are on the crystal's structure and ground state.", "r²SCAN+rVV10 can give a metal moments that are too large, or that the real one lacks, and can choose the wrong order."], "caution": "Some of these results are doubtful; see the notes after them.", "structure": {"cell": {"a": 14.369, "b": 3.937, "c": 7.02, "beta": 118.48}, "sites": [["Cr", "4i", 0.2594, 0, 0.2761], ["Ti", "2a", 0, 0, 0], ["Te", "4i", 0.1235, 0, 0.45], ["Te", "4i", 0.3667, 0, 0.0315]], "relaxed_in": "r²SCAN+rVV10", "starting_structure": "a calculated one from the Materials Project"}, "values": {"has_imaginary_modes": false, "highest_frequency_cm-1": 243, "optical_frequencies_at_gamma_cm-1": [78, 80, 90, 95, 103, 113, 121, 123, 143, 179, 180, 202, 204, 204, 209, 216, 223, 242], "frequencies_at_zone_boundary_cm-1": {"q = (1, 0, 1/2)": [38, 46, 70, 71, 78, 86, 91, 102, 110, 117, 123, 132, 182, 187, 204, 205, 205, 210, 211, 221, 241], "q = (0, 0, 1/2)": [48, 61, 63, 64, 81, 84, 92, 98, 110, 114, 117, 143, 183, 184, 199, 205, 205, 206, 222, 224, 240], "q = (1, 0, 0)": [52, 54, 75, 80, 82, 84, 90, 98, 108, 108, 112, 137, 182, 182, 204, 206, 208, 210, 219, 223, 241], "q = (1/2, 1/2, 0)": [70, 77, 83, 94, 94, 104, 105, 117, 117, 119, 125, 134, 185, 188, 193, 202, 206, 208, 216, 220, 224], "q = (1/2, 1/2, 1/2)": [74, 75, 81, 83, 91, 98, 109, 111, 118, 120, 125, 140, 184, 186, 196, 202, 206, 207, 219, 219, 230]}, "dispersion_cm-1": {"(ζ, 0, 0)": {"ζ = 0": [0, 0, 0, 78, 80, 90, 95, 103, 113, 121, 123, 143, 179, 180, 202, 204, 204, 209, 216, 223, 242], "ζ = 1/4*": [17, 17, 25, 78, 82, 89, 95, 102, 112, 119, 123, 141, 180, 183, 199, 204, 207, 209, 216, 223, 242], "ζ = 1/2": [33, 33, 48, 80, 85, 88, 93, 100, 110, 112, 122, 137, 181, 187, 199, 204, 209, 211, 216, 223, 242], "ζ = 3/4*": [46, 47, 66, 80, 85, 87, 88, 99, 106, 108, 118, 136, 182, 184, 203, 204, 208, 211, 218, 223, 241], "ζ = 1": [52, 54, 75, 80, 82, 84, 90, 98, 108, 108, 112, 137, 182, 182, 204, 206, 208, 210, 219, 223, 241]}, "(0, ζ, 0)": {"ζ = 0": [0, 0, 0, 78, 80, 90, 95, 103, 113, 121, 123, 143, 179, 180, 202, 204, 204, 209, 216, 223, 242], "ζ = 1/4*": [46, 55, 76, 87, 96, 99, 102, 108, 116, 118, 122, 127, 183, 184, 194, 203, 211, 213, 214, 217, 228], "ζ = 1/2": [72, 73, 88, 92, 97, 103, 104, 108, 117, 126, 127, 132, 185, 188, 193, 204, 207, 207, 216, 221, 223], "ζ = 3/4*": [54, 65, 66, 88, 93, 94, 97, 108, 110, 112, 132, 136, 183, 186, 201, 203, 211, 213, 214, 215, 227], "ζ = 1": [52, 54, 75, 80, 82, 84, 90, 98, 108, 108, 112, 137, 182, 182, 204, 206, 208, 210, 219, 223, 241]}, "(0, 0, ζ)": {"ζ = 0": [0, 0, 0, 78, 80, 90, 95, 103, 113, 121, 123, 143, 179, 180, 202, 204, 204, 209, 216, 223, 242], "ζ = 1/8*": [15, 18, 28, 78, 81, 89, 90, 106, 113, 116, 125, 143, 180, 182, 201, 203, 204, 209, 217, 224, 242], "ζ = 1/4*": [29, 35, 54, 76, 79, 84, 86, 108, 109, 114, 124, 142, 181, 184, 200, 203, 204, 208, 219, 225, 241], "ζ = 3/8*": [42, 49, 68, 71, 77, 84, 84, 103, 110, 114, 120, 143, 183, 184, 199, 204, 205, 206, 221, 225, 240], "ζ = 1/2": [48, 61, 63, 64, 81, 84, 92, 98, 110, 114, 117, 143, 183, 184, 199, 205, 205, 206, 222, 224, 240]}}, "density_of_states": {"bin_width_cm-1": 20, "percent_of_modes": [0, 1, 4, 10, 15, 16, 10, 0, 0, 14, 22, 7, 1]}, "mean_frequency_cm-1": 143, "mean_frequency_by_element_cm-1": {"Cr": 188, "Ti": 183, "Te": 111}, "debye_temperature_of_the_mean_frequency_K": 274, "widest_gap_cm-1": 36, "branch_groups": [{"branches": 12, "range_cm-1": [0, 143], "kinetic_energy_percent": {"Te": 87}}, {"branches": 9, "range_cm-1": [179, 243], "kinetic_energy_percent": {"Cr": 55, "Ti": 28, "Te": 17}}], "zero_point_energy_meV_per_atom": 26.6, "vibrational_free_energy_meV_per_atom": {"50 K": 26, "100 K": 21, "200 K": -1, "298 K": -34, "600 K": -180, "1000 K": -434}, "vibrational_entropy_J_per_K_mol_atoms": {"50 K": 4.5, "100 K": 13.8, "200 K": 27.9, "298 K": 37.2, "600 K": 54.2, "1000 K": 66.9}, "isochoric_heat_capacity_J_per_K_mol_atoms": {"50 K": 8.9, "100 K": 17.5, "200 K": 22.6, "298 K": 23.8, "600 K": 24.7, "1000 K": 24.8}, "isochoric_specific_heat_at_298_K_J_per_g_K": 0.252, "mean_on_site_force_constant_N_per_m": {"Cr": 115, "Ti": 100, "Te": 106}, "rms_displacement_along_one_axis_at_298_K_Å": {"Cr": 0.089, "Ti": 0.089, "Te": 0.088}, "rms_displacement_along_one_axis_at_0_K_Å": {"Cr": 0.045, "Ti": 0.047, "Te": 0.037}, "rms_displacement_by_axis_at_298_K_Å": {"Cr": {"a": 0.092, "b": 0.09, "c": 0.088}, "Ti": {"a": 0.084, "b": 0.096, "c": 0.09}, "Te": {"a": 0.092, "b": 0.086, "c": 0.086}}}, "ground_state": {"method": "r²SCAN+rVV10", "program": "dft", "energy_above_hull_meV_per_atom": 0, "magnetic_order": "ferromagnetic"}, "notes_on_the_results": {"notes": ["The zone's boundary is listed only where a wave doubles the cell. The softest mode there has 77% of its kinetic energy on Te and 16% on Cr. Te moves furthest.", "It's calculated as a metal, without LO–TO splitting, so if the real crystal has a gap, the top of each band of modes may be too low.", "The forces are those of its calculated ferromagnetic order at 0 K.", "The remaining notes are on the crystal's structure and ground state.", "An estimate puts this formula's other structure higher. It rests on a stored DFT result in the DFT code's r²SCAN, shifted by a fit to the scale of the DFT code's r²SCAN+rVV10. Only the shift depends on a structure that a learned potential relaxed."]}, "run_times": {"this_property": ["r²SCAN+rVV10 single point, 135 runs (spin-polarised): from 29 s (7 atoms, 512 k-points) to 11 min (28 atoms, 128 k-points) on 16 vCPUs, summing to 7.1 h.", "phonopy, phonon spectrum and thermal properties from given force constants (7 atoms): 3 s on 4 vCPUs (AMD EPYC).", "phonopy, phonon density of states from given force constants (7 atoms): 2 s on 4 vCPUs (AMD EPYC).", "phonopy, phonon dispersion from given force constants (7 atoms): 2 s on 4 vCPUs (AMD EPYC).", "Together these used 113 vCPU-hours."]}}